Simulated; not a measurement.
{"formula": "RuO2", "space_group": "P2_1/c", "property": "electronic permittivity and Born charges", "method": {"name": "HSE06 perturbation theory, with the ions held, on the structure from r²SCAN, in its magnetic order", "program": "dft", "known_error": "In our tests of HSE06 on 15 magnetic insulators, beside four in which it gave no value or didn't finish, the electronic permittivity was typically 6% from the measured one, and no crystal's mean error was much over 10%, except in two compounds of Eu, whose values were 20 and 51% too high, but no tested crystal had a moment on a 4d or 5d metal."}, "notes": ["HSE06, or a U, can also open a gap in a crystal that is really a metal, and an insulator's response then doesn't apply to it.", "The indices and the reflectance, at normal incidence, hold well below the gap and above the vibrations, and the polarisability is by Clausius and Mossotti's relation. A single permittivity is a mean over directions, and the single index and the reflectance follow from the mean electronic permittivity. The principal indices are listed lowest first, and the birefringence is their spread.", "Tensors have x along a and y in the plane of a and b, and a Born tensor is that of the atom at its site's listed position, with a row for each direction of the field. An element's sites are numbered in the structure's order.", "The structure's stability wasn't tested in HSE06.", "The remaining notes are on the crystal's structure and ground state.", "Without a U, r²SCAN can turn an insulating oxide or halide with moments into a metal.", "r²SCAN can give a metal moments that are too large, or that the real one lacks, and can choose the wrong order."], "caution": "Some of these results are doubtful; see the notes after them.", "structure": {"cell": {"a": 4.921, "b": 4.493, "c": 5.547, "beta": 95.49}, "sites": [["Ru", "4e", 0.2349, 0.0057, 0.1266], ["O", "4e", 0.085, 0.7257, 0.8793], ["O", "4e", 0.4154, 0.2174, 0.8696]], "relaxed_in": "r²SCAN", "starting_structure": "a calculated one from the Open Quantum Materials Database"}, "values": {"electronic_permittivity": 14.1, "refractive_index": 3.75, "principal_refractive_indices": [3.459, 3.882, 3.905], "birefringence": 0.446, "reflectance_below_the_gap": 0.336, "electronic_polarisability_Å3_per_formula_unit": 5.93, "electronic_permittivity_tensor": [[15.1, 0, 0], [0, 12.0, 0], [0, 0, 15.2]], "born_charges_e": [{"site": "Ru", "mean": 4.66, "tensor": [[4.52, 0.55, -1.26], [1.21, 4.17, 0.44], [-0.79, 0.6, 5.28]]}, {"site": "O1", "mean": -1.8, "tensor": [[-1.14, 0.64, 1.0], [0.47, -1.6, -1.36], [0.85, -1.64, -2.65]]}, {"site": "O2", "mean": -2.86, "tensor": [[-3.39, 1.27, 0.27], [0.92, -2.58, 1.78], [-0.06, 1.6, -2.63]]}]}, "ground_state": {"method": "r²SCAN", "program": "dft", "energy_above_hull_meV_per_atom": 42, "magnetic_order": "antiferromagnetic"}, "notes_on_the_results": {"notes": ["The crystal has no gap in r²SCAN, and a separate run found one of 0.93 eV in HSE06.", "Where the gap without exact exchange is narrow or closed, as it is here, HSE06's electronic permittivity can be far off.", "The remaining notes are on the crystal's structure and ground state.", "The crystal lies 42 meV per atom above another structure of this formula, a measured one (COD 9007541) in space group P4_2/mnm.", "The ground state leaves out spin–orbit coupling, which is strong on Ru, and can change or remove the moments, and with them the order and any gap."]}, "run_times": {"this_property": ["HSE06 single point (12 atoms, 72 k-points, spin-polarised): 59 s on 16 vCPUs (Intel Xeon).", "HSE06 DFPT permittivity and Born charges with their ground state (12 atoms, 72 k-points, further k-points of its own for the field's response, spin-polarised): 5.5 min on 32 vCPUs (Intel Xeon).", "Together these used 3.2 vCPU-hours."]}}